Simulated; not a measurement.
{"material": "Ti₅Si₃ on H-terminated diamond(110)", "family": "contacts to diamond", "design": {"semiconductor": "diamond", "face": "(110)", "contact": "Ti5Si3", "termination": "H"}, "name": "Ti₅Si₃ on H-terminated diamond(110)", "semiconductor": "diamond", "semiconductor_face": "(110)", "contact": "Ti5Si3", "contact_structure": "Mn₅Si₃ type", "contact_space_group": "P6_3/mcm", "spin": "none, so any magnetic order is left out", "terminating_element": "H", "segregated_element": null, "method": "Periodic cells of alternating semiconductor and contact, each with two interfaces and its own orientation of the contact, which takes the strain. The learned potential PET-MAD chose each cell's endings and arrangement. Our DFT code then relaxed all but the semiconductor's middle in r²SCAN (PAW, 480 eV). A barrier joins r²SCAN's Fermi level to the bulk's HSE06 band edges through the electrostatic potential in that middle, with spin–orbit coupling in the valence edge. It and the interface energy are means of the cell's two interfaces. The interface energy is against the bulk semiconductor and the strained contact, whose strain energy is the learned potential's, at the chemical potentials given, which are in the middle of any range that is left free, and against the pure element for any added atoms. That with no reservoir has each cell at the potentials that favour it least, of those that the two crystals allow. A relaxation has settled once its forces are under 0.12 eV/Å and the next step promises under 0.03 eV, or once they are under 0.35 eV/Å and two steps have gained under 0.03 eV.", "check_against_measurements": {"summary": "This method failed its comparison with measurements on such contacts. Against published hole barriers of 38 contacts on bare or terminated diamond, it was 0.62 eV off (root mean square), and 0.31 eV too high on average. The difference between two contacts or terminations was 0.66 eV off, which ties with the 0.67 eV of predicting none. Compounds and interface energies are unchecked. That comparison came before terminated faces were made to keep their order, and a rerun of most of those cases was no better. The calculated gap is 5.30 eV, against a measured 5.47 (as quoted by Baumann and Nemanich, Journal of Applied Physics 83, 2072, 1998). So these values are this method's, and aren't known to be a real contact's.", "properties": {}}, "notes": ["with one cell, the barrier is that of the arrangement found, and another search could give a different one", "every interface is clean and at 0 K; the search lets the outer 3 to 4 Å of each crystal mix, which for a reactive metal can take up most or all of the contact, as that may be only 11 Å thick", "the search is short and can miss the lowest arrangement, and the barriers have no image lowering or band bending", "the k-mesh is shifted to leave out the zone's centre, so states at a band's very edge aren't sampled; a negative barrier means that the Fermi level lies in the band, and its size is rough", "VASP supplied the band edges' small steps from the k-mesh to the true extrema, and the spin–orbit shift", "each face has one terminating atom for each of its outer atoms, and the search favoured arrangements that keep that layer on it under the contact"], "caution": "Some of these results are doubtful; see the notes after them.", "electron_barrier_eV": 4.93, "hole_barrier_eV": 0.37, "hse06_band_gap_eV": 5.3, "interface_energy_J_per_m2": 1.29, "interface_energy_with_no_reservoir_J_per_m2": 1.48, "values_are": "means over the cells", "cells_without_a_result": 0, "barrier_standard_error_eV": 0.14, "barrier_standard_error_is": "from the 0.14 eV by which such a contact's cells usually scatter", "chemical_potentials_against_the_elements_eV": {"C": 0.0, "Ti": -0.65, "Si": -1.08}, "cells": [{"contact_face": "(10-10)", "contact_strains_percent": [-1.5, -4.4], "area_angstrom2": 35.9, "formula": "C96H16Si14Ti22", "electron_barrier_eV": 4.93, "hole_barrier_eV": 0.37, "interface_energy_J_per_m2": 1.29, "k_mesh": [6, 4, 1], "largest_force_eV_per_angstrom": 0.106, "relaxation_settled": true, "thickest_mixed_layer_angstrom": 0.0, "contact_atoms": 36, "contact_atoms_over_3.6_angstrom_from_the_semiconductors": 36, "structure_from_the_learned_potential": {"lattice_angstrom": [[5.035, 0.0, 0.0], [0.0, 7.121, 0.0], [1.19, -1.712, 35.033]], "species": ["Si", "Si", "Ti", "Ti", "Ti", "Ti", "Ti", "Ti", "Si", "Si", "H", "H", "H", "H", "H", "H", "H", "H", "C", "C", "C", "C", "C", "C", "C", "C", "C", "C", "C", "C", "C", "C", "C", "C", "C", "C", "C", "C", "C", "C", "C", "C", "C", "C", "C", "C", "C", "C", "C", "C", "C", "C", "C", "C", "C", "C", "C", "C", "C", "C", "C", "C", "C", "C", "C", "C", "C", "C", "C", "C", "C", "C", "C", "C", "C", "C", "C", "C", "C", "C", "C", "C", "C", "C", "C", "C", "C", "C", "C", "C", "C", "C", "C", "C", "C", "C", "C", "C", "C", "C", "C", "C", "C", "C", "C", "C", "C", "C", "C", "C", "C", "C", "C", "C", "H", "H", "H", "H", "H", "H", "H", "H", "Si", "Si", "Ti", "Ti", "Ti", "Ti", "Ti", "Ti", "Si", "Si", "Si", "Si", "Ti", "Ti", "Ti", "Ti", "Si", "Ti", "Si", "Ti", "Ti", "Ti", "Ti", "Ti", "Si", "Si"], "cartesian_positions_angstrom": [[2.471, 1.524, -13.528], [4.941, 5.904, -13.528], [1.188, 3.713, -13.124], [3.704, 3.714, -13.012], [4.989, 1.089, -12.547], [2.419, 6.34, -12.545], [2.52, 1.834, -11.057], [4.887, 5.594, -11.057], [2.302, 4.426, -10.849], [5.105, 3.008, -10.848], [5.037, 3.254, -7.801], [1.256, 4.756, -7.799], [3.789, 1.205, -7.807], [2.512, 6.815, -7.818], [5.044, 6.816, -7.806], [1.249, 1.215, -7.813], [3.777, 4.762, -7.809], [2.522, 3.256, -7.81], [0.0, 2.655, -6.889], [2.517, 6.218, -6.901], [1.259, 5.362, -6.89], [1.258, 1.803, -6.89], [3.781, 1.802, -6.89], [3.778, 5.36, -6.893], [0.002, 6.212, -6.893], [2.521, 2.658, -6.894], [1.257, 0.888, -5.664], [3.777, 0.889, -5.662], [2.518, 0.007, -5.669], [-0.002, 0.004, -5.667], [0.0, 3.563, -5.66], [2.517, 3.565, -5.662], [1.257, 4.447, -5.663], [3.778, 4.447, -5.666], [-0.002, 2.67, -4.402], [1.257, 1.782, -4.404], [-0.001, 6.234, -4.406], [2.517, 2.672, -4.406], [3.776, 1.782, -4.403], [1.257, 5.343, -4.404], [2.516, 6.234, -4.409], [3.775, 5.342, -4.407], [0.0, 0.0, -3.147], [3.777, 4.451, -3.147], [0.0, 3.561, -3.147], [3.777, 0.89, -3.147], [2.518, 0.0, -3.147], [1.259, 4.451, -3.147], [2.518, 3.561, -3.147], [1.259, 0.89, -3.147], [1.259, 1.78, -1.888], [0.0, 6.231, -1.888], [1.259, 5.341, -1.888], [0.0, 2.67, -1.888], [3.777, 1.78, -1.888], [2.518, 6.231, -1.888], [3.777, 5.341, -1.888], [2.518, 2.67, -1.888], [2.518, 3.561, -0.629], [1.259, 0.89, -0.629], [2.518, 0.0, -0.629], [1.259, 4.451, -0.629], [0.0, 3.561, -0.629], [3.777, 0.89, -0.629], [0.0, 0.0, -0.629], [3.777, 4.451, -0.629], [3.777, 5.341, 0.629], [2.518, 2.67, 0.629], [3.777, 1.78, 0.629], [2.518, 6.231, 0.629], [1.259, 5.341, 0.629], [0.0, 2.67, 0.629], [1.259, 1.78, 0.629], [0.0, 6.231, 0.629], [0.0, 0.0, 1.888], [3.777, 4.451, 1.888], [0.0, 3.561, 1.888], [3.777, 0.89, 1.888], [2.518, 0.0, 1.888], [1.259, 4.451, 1.888], [2.518, 3.561, 1.888], [1.259, 0.89, 1.888], [1.259, 1.78, 3.147], [0.0, 6.231, 3.147], [1.259, 5.341, 3.147], [0.0, 2.67, 3.147], [3.777, 1.78, 3.147], [2.518, 6.231, 3.147], [3.777, 5.341, 3.147], [2.518, 2.67, 3.147], [1.263, 4.452, 4.405], [2.523, 0.001, 4.404], [2.521, 3.562, 4.404], [3.78, 4.45, 4.407], [3.781, 0.89, 4.405], [0.005, 0.001, 4.405], [5.04, 3.562, 4.404], [1.264, 0.891, 4.405], [1.265, 5.344, 5.668], [2.524, 6.23, 5.664], [1.264, 1.783, 5.667], [3.78, 1.784, 5.662], [2.522, 2.669, 5.663], [0.004, 2.667, 5.662], [3.782, 5.345, 5.667], [5.041, 6.229, 5.663], [1.268, 4.428, 6.895], [2.525, 0.017, 6.897], [3.786, 0.869, 6.889], [1.266, 0.87, 6.894], [0.009, 0.013, 6.897], [2.526, 3.575, 6.896], [0.01, 3.572, 6.897], [3.786, 4.43, 6.896], [1.272, 5.03, 7.809], [3.787, 1.466, 7.806], [2.522, 6.542, 7.814], [2.526, 2.981, 7.813], [0.009, 2.973, 7.812], [1.267, 1.466, 7.809], [0.012, 6.54, 7.816], [3.785, 5.023, 7.815], [1.264, 1.297, 10.868], [3.488, 2.71, 10.872], [1.034, 3.888, 11.078], [3.717, 0.117, 11.08], [3.608, 4.628, 12.568], [1.147, 6.498, 12.568], [4.896, 2.002, 13.036], [2.379, 2.002, 13.148], [1.093, 4.191, 13.549], [3.661, 6.934, 13.55], [1.097, 0.624, 14.926], [3.662, 3.379, 14.927], [2.378, 5.562, 15.352], [4.895, 5.563, 15.381], [1.128, 2.926, 15.868], [3.627, 1.078, 15.871], [1.136, 4.836, 17.528], [1.107, 0.361, 17.529], [3.62, 6.289, 17.528], [3.647, 3.644, 17.528], [3.622, 1.078, 19.188], [1.126, 2.926, 19.189], [4.894, 5.562, 19.676], [2.377, 5.564, 19.704], [1.092, 0.625, 20.129], [3.658, 3.378, 20.128]]}, "structure_relaxed_in_r2scan": {"lattice_angstrom": [[5.035, 0.0, 0.0], [0.0, 7.121, 0.0], [1.188, -1.722, 34.932]], "species": ["Si", "Si", "Ti", "Ti", "Ti", "Ti", "Ti", "Ti", "Si", "Si", "H", "H", "H", "H", "H", "H", "H", "H", "C", "C", "C", "C", "C", "C", "C", "C", "C", "C", "C", "C", "C", "C", "C", "C", "C", "C", "C", "C", "C", "C", "C", "C", "C", "C", "C", "C", "C", "C", "C", "C", "C", "C", "C", "C", "C", "C", "C", "C", "C", "C", "C", "C", "C", "C", "C", "C", "C", "C", "C", "C", "C", "C", "C", "C", "C", "C", "C", "C", "C", "C", "C", "C", "C", "C", "C", "C", "C", "C", "C", "C", "C", "C", "C", "C", "C", "C", "C", "C", "C", "C", "C", "C", "C", "C", "C", "C", "C", "C", "C", "C", "C", "C", "C", "C", "H", "H", "H", "H", "H", "H", "H", "H", "Si", "Si", "Ti", "Ti", "Ti", "Ti", "Ti", "Ti", "Si", "Si", "Si", "Si", "Ti", "Ti", "Ti", "Ti", "Si", "Ti", "Si", "Ti", "Ti", "Ti", "Ti", "Ti", "Si", "Si"], "cartesian_positions_angstrom": [[2.461, 1.542, -13.474], [4.95, 5.919, -13.474], [1.187, 3.73, -13.043], [3.705, 3.731, -12.976], [4.971, 1.094, -12.49], [2.44, 6.367, -12.492], [2.486, 1.851, -10.99], [4.924, 5.611, -10.99], [2.351, 4.45, -10.824], [5.06, 3.012, -10.824], [5.036, 3.243, -7.814], [1.268, 4.761, -7.814], [3.783, 1.208, -7.82], [2.518, 6.8, -7.82], [5.037, 6.807, -7.815], [1.255, 1.208, -7.821], [3.77, 4.758, -7.816], [2.519, 3.252, -7.814], [0.001, 2.653, -6.896], [2.519, 6.211, -6.9], [1.262, 5.356, -6.898], [1.26, 1.801, -6.9], [3.777, 1.801, -6.9], [3.776, 5.356, -6.9], [0.001, 6.208, -6.898], [2.519, 2.655, -6.899], [1.258, 0.889, -5.67], [3.777, 0.887, -5.67], [2.517, 0.005, -5.671], [0.001, 0.004, -5.67], [0.0, 3.564, -5.666], [2.518, 3.566, -5.668], [1.259, 4.448, -5.665], [3.778, 4.449, -5.666], [-0.0, 2.671, -4.406], [1.259, 1.78, -4.406], [-0.0, 6.232, -4.407], [2.518, 2.673, -4.407], [3.776, 1.78, -4.406], [1.259, 5.342, -4.405], [2.518, 6.234, -4.408], [3.776, 5.342, -4.405], [0.0, 0.0, -3.147], [3.777, 4.451, -3.147], [0.0, 3.561, -3.147], [3.777, 0.89, -3.147], [2.518, 0.0, -3.147], [1.259, 4.451, -3.147], [2.518, 3.561, -3.147], [1.259, 0.89, -3.147], [1.259, 1.78, -1.888], [0.0, 6.231, -1.888], [1.259, 5.341, -1.888], [0.0, 2.67, -1.888], [3.777, 1.78, -1.888], [2.518, 6.231, -1.888], [3.777, 5.341, -1.888], [2.518, 2.67, -1.888], [2.518, 3.561, -0.629], [1.259, 0.89, -0.629], [2.518, 0.0, -0.629], [1.259, 4.451, -0.629], [0.0, 3.561, -0.629], [3.777, 0.89, -0.629], [0.0, 0.0, -0.629], [3.777, 4.451, -0.629], [3.777, 5.341, 0.629], [2.518, 2.67, 0.629], [3.777, 1.78, 0.629], [2.518, 6.231, 0.629], [1.259, 5.341, 0.629], [0.0, 2.67, 0.629], [1.259, 1.78, 0.629], [0.0, 6.231, 0.629], [0.0, 0.0, 1.888], [3.777, 4.451, 1.888], [0.0, 3.561, 1.888], [3.777, 0.89, 1.888], [2.518, 0.0, 1.888], [1.259, 4.451, 1.888], [2.518, 3.561, 1.888], [1.259, 0.89, 1.888], [1.259, 1.78, 3.147], [0.0, 6.231, 3.147], [1.259, 5.341, 3.147], [0.0, 2.67, 3.147], [3.777, 1.78, 3.147], [2.518, 6.231, 3.147], [3.777, 5.341, 3.147], [2.518, 2.67, 3.147], [1.258, 4.452, 4.407], [2.518, -0.0, 4.406], [2.518, 3.561, 4.405], [3.776, 4.454, 4.408], [3.776, 0.892, 4.407], [-0.0, 0.0, 4.406], [5.034, 3.562, 4.405], [1.259, 0.891, 4.406], [1.257, 5.344, 5.671], [2.515, 6.229, 5.67], [1.256, 1.784, 5.666], [3.774, 1.785, 5.668], [2.515, 2.668, 5.666], [-0.002, 2.668, 5.666], [3.775, 5.345, 5.671], [5.034, 6.229, 5.669], [1.258, 4.426, 6.898], [2.516, 0.02, 6.9], [3.775, 0.874, 6.9], [1.258, 0.874, 6.897], [-0.001, 0.021, 6.9], [2.518, 3.574, 6.9], [-0.003, 3.575, 6.901], [3.775, 4.43, 6.899], [1.259, 5.025, 7.816], [3.774, 1.472, 7.815], [2.511, 6.55, 7.821], [2.523, 2.978, 7.816], [-0.007, 2.978, 7.817], [1.258, 1.463, 7.815], [0.004, 6.55, 7.82], [3.774, 5.018, 7.82], [1.207, 1.288, 10.872], [3.545, 2.731, 10.872], [1.081, 3.889, 11.04], [3.67, 0.13, 11.04], [3.629, 4.646, 12.542], [1.122, 6.493, 12.541], [4.894, 2.008, 13.027], [2.376, 2.009, 13.09], [1.103, 4.198, 13.526], [3.648, 6.941, 13.526], [1.098, 0.628, 14.899], [3.654, 3.389, 14.899], [2.376, 5.569, 15.327], [4.894, 5.569, 15.344], [1.126, 2.923, 15.847], [3.626, 1.094, 15.847], [1.132, 4.833, 17.492], [1.107, 0.328, 17.492], [3.619, 6.305, 17.493], [3.645, 3.688, 17.492], [3.626, 1.094, 19.138], [1.126, 2.922, 19.137], [4.894, 5.568, 19.64], [2.376, 5.569, 19.658], [1.097, 0.627, 20.085], [3.654, 3.389, 20.085]]}}], "notes_on_the_results": {"notes": ["at hole barriers under 0.59 eV the Fermi level is inside r²SCAN's own valence band, whose holes may hold the barrier up", "the search could add or remove atoms at the chemical potentials given, as if from a reservoir, and the interface energy includes what that gained; had the two crystals been their only source, with pure elements left over, the same cells would give 1.48 J/m², or less if those elements reacted in turn"]}, "run_times": ["structure search with the learned potential PET-MAD (148 atoms): 929 s on 16 vCPUs (Intel Xeon).", "r²SCAN relaxation in our DFT code (148 atoms): 157 s on 16 vCPUs (AMD EPYC).", "r²SCAN single point in our DFT code (148 atoms): 209 s on 16 vCPUs (AMD EPYC)."]}